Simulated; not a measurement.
{"series": "Responses to fields and strains: AlN with 1 X on cation sites and 1 O on anion sites, in a cell of 48 formula units, stress-free", "what_changes": "the element X", "about": "These values are gathered from the members' own records, and the series may have further members that aren't given here. A pair of members is compared in the methods that have both. The methods disagree on it if two put it in opposite orders, each by more than any stated margin, and it's otherwise too close to tell if one is within that margin. Signs are counted likewise. A percentage is null where the mean size is within the margin. Agreement between methods doesn't show that they're right.", "quantities": [{"quantity": "the wurtzite phase's static permittivity along c", "methods_and_checks": ["DFT, for one domain at 0 K, from structures that the learned potential PET-MAD proposed. Each functional has its own relaxations. Against measurements, the static permittivity of stress-free cells in r²SCAN+rVV10 had errors of −35 to +15% (9 values) in AlN and its alloys."], "members": [{"member": "Mg", "r²SCAN+rVV10": 9.17, "r²SCAN": 9.2, "PBEsol": 9.83, "LDA": 9.56, "HSE06": 9.18}, {"member": "Ca", "r²SCAN+rVV10": 9.32, "r²SCAN": 9.35, "PBEsol": 9.99, "LDA": 9.72, "HSE06": 9.32}, {"member": "Zn", "r²SCAN+rVV10": 9.17, "r²SCAN": 9.19, "PBEsol": 9.82, "LDA": 9.55, "HSE06": 9.17}, {"member": "Be", "r²SCAN+rVV10": 9.12, "r²SCAN": 9.14, "PBEsol": 9.78, "LDA": 9.52, "HSE06": 9.12}], "agreement": {"margin": 0.05, "all methods": {"on_each_member's_sign": {"agree": 4, "disagree": 0}, "on_each_pair's_order": {"agree": 3, "disagree": 0, "too_close_to_tell": 3}}, "r²SCAN against r²SCAN+rVV10": {"on_each_member's_sign": {"agree": 4, "disagree": 0}, "on_each_pair's_order": {"agree": 3, "disagree": 0, "too_close_to_tell": 3}, "mean_difference": 0.025, "mean_absolute_difference_as_percent_of_the_mean_size": 0.3, "mean_absolute_difference_in_changes_between_members_as_percent_of_their_mean_size": 6.7}, "PBEsol against r²SCAN+rVV10": {"on_each_member's_sign": {"agree": 4, "disagree": 0}, "on_each_pair's_order": {"agree": 3, "disagree": 0, "too_close_to_tell": 3}, "mean_difference": 0.66, "mean_absolute_difference_as_percent_of_the_mean_size": 7.2, "mean_absolute_difference_in_changes_between_members_as_percent_of_their_mean_size": 10.0}, "LDA against r²SCAN+rVV10": {"on_each_member's_sign": {"agree": 4, "disagree": 0}, "on_each_pair's_order": {"agree": 3, "disagree": 0, "too_close_to_tell": 3}, "mean_difference": 0.393, "mean_absolute_difference_as_percent_of_the_mean_size": 4.3, "mean_absolute_difference_in_changes_between_members_as_percent_of_their_mean_size": 11.7}, "HSE06 against r²SCAN+rVV10": {"on_each_member's_sign": {"agree": 4, "disagree": 0}, "on_each_pair's_order": {"agree": 3, "disagree": 0, "too_close_to_tell": 3}, "mean_difference": 0.0025, "mean_absolute_difference_as_percent_of_the_mean_size": 0.0, "mean_absolute_difference_in_changes_between_members_as_percent_of_their_mean_size": 5.0}}}, {"quantity": "the wurtzite phase's e33, in C/m²", "methods_and_checks": ["DFT, for one domain at 0 K, from structures that the learned potential PET-MAD proposed. Each functional has its own relaxations. Against measurements, the constants e of stress-free cells in r²SCAN+rVV10 had errors of −13 to +24% (14 values) in AlN and its alloys."], "members": [{"member": "Mg", "r²SCAN+rVV10": 1.53, "r²SCAN": 1.48, "PBEsol": 1.61, "LDA": 1.67, "HSE06": 1.55}, {"member": "Ca", "r²SCAN+rVV10": 1.55, "r²SCAN": 1.5, "PBEsol": 1.63, "LDA": 1.69, "HSE06": 1.57}, {"member": "Zn", "r²SCAN+rVV10": 1.5, "r²SCAN": 1.45, "PBEsol": 1.57, "LDA": 1.63, "HSE06": 1.52}, {"member": "Be", "r²SCAN+rVV10": 1.52, "r²SCAN": 1.47, "PBEsol": 1.6, "LDA": 1.66, "HSE06": 1.54}], "agreement": {"margin": 0.015, "all methods": {"on_each_member's_sign": {"agree": 4, "disagree": 0}, "on_each_pair's_order": {"agree": 5, "disagree": 0, "too_close_to_tell": 1}}, "r²SCAN against r²SCAN+rVV10": {"on_each_member's_sign": {"agree": 4, "disagree": 0}, "on_each_pair's_order": {"agree": 5, "disagree": 0, "too_close_to_tell": 1}, "mean_difference": -0.05, "mean_absolute_difference_as_percent_of_the_mean_size": 3.3, "mean_absolute_difference_in_changes_between_members_as_percent_of_their_mean_size": 0.0}, "PBEsol against r²SCAN+rVV10": {"on_each_member's_sign": {"agree": 4, "disagree": 0}, "on_each_pair's_order": {"agree": 5, "disagree": 0, "too_close_to_tell": 1}, "mean_difference": 0.0775, "mean_absolute_difference_as_percent_of_the_mean_size": 5.1, "mean_absolute_difference_in_changes_between_members_as_percent_of_their_mean_size": 18.8}, "LDA against r²SCAN+rVV10": {"on_each_member's_sign": {"agree": 4, "disagree": 0}, "on_each_pair's_order": {"agree": 5, "disagree": 0, "too_close_to_tell": 1}, "mean_difference": 0.137, "mean_absolute_difference_as_percent_of_the_mean_size": 9.0, "mean_absolute_difference_in_changes_between_members_as_percent_of_their_mean_size": 18.8}, "HSE06 against r²SCAN+rVV10": {"on_each_member's_sign": {"agree": 4, "disagree": 0}, "on_each_pair's_order": {"agree": 5, "disagree": 0, "too_close_to_tell": 1}, "mean_difference": 0.02, "mean_absolute_difference_as_percent_of_the_mean_size": 1.3, "mean_absolute_difference_in_changes_between_members_as_percent_of_their_mean_size": 0.0}}}, {"quantity": "the wurtzite phase's d33 with its plane clamped, in pm/V", "methods_and_checks": ["DFT, for one domain at 0 K, from structures that the learned potential PET-MAD proposed. Each functional has its own relaxations. Against measurements, the constants d of stress-free cells in r²SCAN+rVV10 had errors of −22 to +28% (9 values) in AlN and its alloys."], "members": [{"member": "Mg", "r²SCAN+rVV10": 4.09, "r²SCAN": 3.97, "PBEsol": 4.67, "LDA": 4.62, "HSE06": 4.18}, {"member": "Ca", "r²SCAN+rVV10": 4.23, "r²SCAN": 4.11, "PBEsol": 4.84, "LDA": 4.79, "HSE06": 4.33}, {"member": "Zn", "r²SCAN+rVV10": 3.93, "r²SCAN": 3.82, "PBEsol": 4.49, "LDA": 4.44, "HSE06": 4.03}, {"member": "Be", "r²SCAN+rVV10": 3.98, "r²SCAN": 3.86, "PBEsol": 4.55, "LDA": 4.52, "HSE06": 4.07}], "agreement": {"margin": 0.05, "all methods": {"on_each_member's_sign": {"agree": 4, "disagree": 0}, "on_each_pair's_order": {"agree": 5, "disagree": 0, "too_close_to_tell": 1}}, "r²SCAN against r²SCAN+rVV10": {"on_each_member's_sign": {"agree": 4, "disagree": 0}, "on_each_pair's_order": {"agree": 5, "disagree": 0, "too_close_to_tell": 1}, "mean_difference": -0.118, "mean_absolute_difference_as_percent_of_the_mean_size": 2.9, "mean_absolute_difference_in_changes_between_members_as_percent_of_their_mean_size": 3.0}, "PBEsol against r²SCAN+rVV10": {"on_each_member's_sign": {"agree": 4, "disagree": 0}, "on_each_pair's_order": {"agree": 5, "disagree": 0, "too_close_to_tell": 1}, "mean_difference": 0.58, "mean_absolute_difference_as_percent_of_the_mean_size": 14.3, "mean_absolute_difference_in_changes_between_members_as_percent_of_their_mean_size": 15.8}, "LDA against r²SCAN+rVV10": {"on_each_member's_sign": {"agree": 4, "disagree": 0}, "on_each_pair's_order": {"agree": 5, "disagree": 0, "too_close_to_tell": 1}, "mean_difference": 0.535, "mean_absolute_difference_as_percent_of_the_mean_size": 13.2, "mean_absolute_difference_in_changes_between_members_as_percent_of_their_mean_size": 15.8}, "HSE06 against r²SCAN+rVV10": {"on_each_member's_sign": {"agree": 4, "disagree": 0}, "on_each_pair's_order": {"agree": 5, "disagree": 0, "too_close_to_tell": 1}, "mean_difference": 0.095, "mean_absolute_difference_as_percent_of_the_mean_size": 2.3, "mean_absolute_difference_in_changes_between_members_as_percent_of_their_mean_size": 4.0}}}, {"quantity": "the wurtzite phase's thickness coupling kt², in %", "methods_and_checks": ["DFT, for one domain at 0 K, from structures that the learned potential PET-MAD proposed. Each functional has its own relaxations. Against measurements, the coupling of stress-free cells in r²SCAN+rVV10 had errors of −4 to +94% (7 values) in AlN and its alloys."], "members": [{"member": "Mg", "r²SCAN+rVV10": 7.2, "r²SCAN": 6.7, "PBEsol": 7.9, "LDA": 8.3, "HSE06": 7.4}, {"member": "Ca", "r²SCAN+rVV10": 7.4, "r²SCAN": 7.0, "PBEsol": 8.2, "LDA": 8.6, "HSE06": 7.6}, {"member": "Zn", "r²SCAN+rVV10": 6.8, "r²SCAN": 6.4, "PBEsol": 7.5, "LDA": 7.9, "HSE06": 7.0}, {"member": "Be", "r²SCAN+rVV10": 7.0, "r²SCAN": 6.6, "PBEsol": 7.8, "LDA": 8.2, "HSE06": 7.2}], "agreement": {"margin": 0.15, "all methods": {"on_each_member's_sign": {"agree": 4, "disagree": 0}, "on_each_pair's_order": {"agree": 5, "disagree": 0, "too_close_to_tell": 1}}, "r²SCAN against r²SCAN+rVV10": {"on_each_member's_sign": {"agree": 4, "disagree": 0}, "on_each_pair's_order": {"agree": 5, "disagree": 0, "too_close_to_tell": 1}, "mean_difference": -0.425, "mean_absolute_difference_as_percent_of_the_mean_size": 6.0, "mean_absolute_difference_in_changes_between_members_as_percent_of_their_mean_size": 15.0}, "PBEsol against r²SCAN+rVV10": {"on_each_member's_sign": {"agree": 4, "disagree": 0}, "on_each_pair's_order": {"agree": 5, "disagree": 0, "too_close_to_tell": 1}, "mean_difference": 0.75, "mean_absolute_difference_as_percent_of_the_mean_size": 10.6, "mean_absolute_difference_in_changes_between_members_as_percent_of_their_mean_size": 20.0}, "LDA against r²SCAN+rVV10": {"on_each_member's_sign": {"agree": 4, "disagree": 0}, "on_each_pair's_order": {"agree": 5, "disagree": 0, "too_close_to_tell": 1}, "mean_difference": 1.15, "mean_absolute_difference_as_percent_of_the_mean_size": 16.2, "mean_absolute_difference_in_changes_between_members_as_percent_of_their_mean_size": 20.0}, "HSE06 against r²SCAN+rVV10": {"on_each_member's_sign": {"agree": 4, "disagree": 0}, "on_each_pair's_order": {"agree": 6, "disagree": 0}, "mean_difference": 0.2, "mean_absolute_difference_as_percent_of_the_mean_size": 2.8, "mean_absolute_difference_in_changes_between_members_as_percent_of_their_mean_size": 0.0}}}, {"quantity": "the wurtzite phase's C33, in GPa", "methods_and_checks": ["DFT, for one domain at 0 K, from structures that the learned potential PET-MAD proposed. Each functional has its own relaxations. Against measurements, the stiffness of stress-free cells in r²SCAN+rVV10 had errors of −16 to +14% (19 values) in AlN and its alloys."], "members": [{"member": "Mg", "r²SCAN+rVV10": 375.0, "r²SCAN": 374.0, "PBEsol": 344.0, "LDA": 361.0, "HSE06": 371.0}, {"member": "Ca", "r²SCAN+rVV10": 366.0, "r²SCAN": 366.0, "PBEsol": 336.0, "LDA": 352.0, "HSE06": 363.0}, {"member": "Zn", "r²SCAN+rVV10": 381.0, "r²SCAN": 380.0, "PBEsol": 351.0, "LDA": 368.0, "HSE06": 377.0}, {"member": "Be", "r²SCAN+rVV10": 382.0, "r²SCAN": 381.0, "PBEsol": 351.0, "LDA": 368.0, "HSE06": 378.0}], "agreement": {"margin": 1.5, "all methods": {"on_each_member's_sign": {"agree": 4, "disagree": 0}, "on_each_pair's_order": {"agree": 5, "disagree": 0, "too_close_to_tell": 1}}, "r²SCAN against r²SCAN+rVV10": {"on_each_member's_sign": {"agree": 4, "disagree": 0}, "on_each_pair's_order": {"agree": 5, "disagree": 0, "too_close_to_tell": 1}, "mean_difference": -0.75, "mean_absolute_difference_as_percent_of_the_mean_size": 0.2, "mean_absolute_difference_in_changes_between_members_as_percent_of_their_mean_size": 5.6}, "PBEsol against r²SCAN+rVV10": {"on_each_member's_sign": {"agree": 4, "disagree": 0}, "on_each_pair's_order": {"agree": 5, "disagree": 0, "too_close_to_tell": 1}, "mean_difference": -30.5, "mean_absolute_difference_as_percent_of_the_mean_size": 8.1, "mean_absolute_difference_in_changes_between_members_as_percent_of_their_mean_size": 7.4}, "LDA against r²SCAN+rVV10": {"on_each_member's_sign": {"agree": 4, "disagree": 0}, "on_each_pair's_order": {"agree": 5, "disagree": 0, "too_close_to_tell": 1}, "mean_difference": -13.8, "mean_absolute_difference_as_percent_of_the_mean_size": 3.7, "mean_absolute_difference_in_changes_between_members_as_percent_of_their_mean_size": 5.6}, "HSE06 against r²SCAN+rVV10": {"on_each_member's_sign": {"agree": 4, "disagree": 0}, "on_each_pair's_order": {"agree": 5, "disagree": 0, "too_close_to_tell": 1}, "mean_difference": -3.75, "mean_absolute_difference_as_percent_of_the_mean_size": 1.0, "mean_absolute_difference_in_changes_between_members_as_percent_of_their_mean_size": 5.6}}}]}